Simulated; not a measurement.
{"formula": "HfTi2NbN4", "space_group": "P2/m", "property": "relaxed structure and formation energy", "method": {"name": "r²SCAN", "program": "dft", "known_error": "On compounds other than oxides and halides in our tests, it missed measured formation enthalpies by 0.06 eV per atom and volumes by 1.6% on average. Its competing phases and elements may have used any of our builds. Put on one zero, their energies agreed within 0.13 meV per atom in nine of ten, but about one magnetic run in fifty ended in another state."}, "notes": ["A learned potential took the relaxation's first steps, and DFT finished it. No distortion of lower symmetry was looked for, except any that an order of spins or orbitals brings, so the crystal may be unstable against one.", "The values with spin–orbit coupling rest on a further run, with no atom moved. All the others leave it out.", "The hull is built from a list of measured and predicted phases of these elements, in the same method. Most of those were relaxed by a learned potential and then loosely by DFT, which in a few left the potential's cell as it was.", "In our tests the cohesive energies of 22 transition metals missed by 0.4 eV per atom on average, and a compound carries its elements' errors in proportion.", "The states at the Fermi level are averaged over about 0.1 eV.", "A label such as Ti1 counts that element's sites, in the structure's order.", "The formation energy is relative to hcp Hf, ω-Ti (lower in r²SCAN than its usual form), bcc Nb and N₂ molecules.", "Our list of phases has no other structure of this formula, so none was compared."], "values": {"formation_energy_eV_per_atom": -1.713, "energy_above_hull_meV_per_atom": 73, "cohesive_energy_eV_per_atom": 6.88, "band_gap_eV": 0.0, "states_at_fermi_level_per_eV_per_atom": 0.41, "unenhanced_sommerfeld_coefficient_mJ_per_K2_per_mol_of_atoms": 0.98, "density_g_per_cm3": 8.49, "volume_Å3_per_atom": 10.35, "magnetic_order": "none", "formation_energy_with_spin_orbit_eV_per_atom": -1.712, "band_gap_with_spin_orbit_eV": 0.0, "states_at_fermi_level_with_spin_orbit_per_eV_per_atom": 0.41, "dimensions_of_bonding": 3, "is_polar": false, "nearest_neighbours_Å": {"Ti–N": 2.13, "Hf–N": 2.21, "Nb–N": 2.23}, "neighbours": {"Hf": "6 N (4 at 2.21 and 2 at 2.22 Å), 2 Hf at 3.08 Å, 4 Nb at 3.08 Å and 6 Ti (2 at 3.08 and 4 at 3.09 Å) [HfN₆ octahedron]", "Ti1": "6 N (4 at 2.13 and 2 at 2.14 Å), 6 Ti at 3.08 Å, 2 Nb at 3.08 Å and 4 Hf at 3.09 Å [TiN₆ octahedron]", "Ti2": "6 N at 2.15 Å, 6 Ti at 3.08 Å, 2 Hf at 3.08 Å and 4 Nb at 3.09 Å [TiN₆ octahedron]", "Nb": "6 N at 2.23 Å, 2 Nb at 3.08 Å, 4 Hf at 3.08 Å and 6 Ti (2 at 3.08 and 4 at 3.09 Å) [NbN₆ octahedron]", "N1": "3 Ti (2 at 2.13 and 1 at 2.15 Å), 1 Hf at 2.22 Å and 2 Nb at 2.23 Å", "N2": "3 Ti (1 at 2.14 and 2 at 2.15 Å), 2 Hf at 2.21 Å and 1 Nb at 2.23 Å"}, "lowest_mixture_of_other_formulas": [{"formula": "TiN", "space_group": "Fm-3m", "share_of_atoms": 0.5, "formation_energy_eV_per_atom": -1.943, "structure_is_from": "the Materials Project"}, {"formula": "HfN", "space_group": "P6_3/mmc", "share_of_atoms": 0.25, "formation_energy_eV_per_atom": -1.918, "structure_is_from": "OQMD"}, {"formula": "NbN", "space_group": "P-62m", "share_of_atoms": 0.25, "formation_energy_eV_per_atom": -1.338, "structure_is_by_analogy": true}], "energy_above_that_mixture_meV_per_atom": 73}, "structure": {"cell": {"a": 5.333, "b": 3.078, "c": 5.349, "beta": 109.47}, "sites": [["Hf", "1a", 0, 0, 0], ["Ti", "1f", 0, 0.5, 0.5], ["Ti", "1g", 0.5, 0, 0.5], ["Nb", "1e", 0.5, 0.5, 0], ["N", "2m", 0.2436, 0, 0.7355], ["N", "2n", 0.252, 0.5, 0.2624]], "relaxed_in": "r²SCAN", "before_relaxation": {"source": "a calculated one from the Alexandria database", "space_group": "P2/m", "cell": {"a": 5.37, "b": 3.093, "c": 5.372, "beta": 109.6}, "sites": [["Hf", "1a", 0, 0, 0], ["Ti", "1f", 0, 0.5, 0.5], ["Ti", "1g", 0.5, 0, 0.5], ["Nb", "1e", 0.5, 0.5, 0], ["N", "2m", 0.242, 0, 0.7349], ["N", "2n", 0.2514, 0.5, 0.2616]]}}, "notes_on_the_results": {"notes": ["Through its 6 N, Hf shares edges with 2 Hf, 6 Ti and 4 Nb, and corners with 6 Ti. Through its 6 N, Ti1 shares edges with 4 Hf, 6 Ti and 2 Nb, and corners with 6 Nb. Through its 6 N, Ti2 shares edges with 2 Hf, 6 Ti and 4 Nb, and corners with 6 Hf. Through its 6 N, Nb shares edges with 4 Hf, 6 Ti and 2 Nb, and corners with 6 Ti.", "The HfN in the mixture lies 39 meV per atom below a measured form, which is in space group Fm-3m (COD 1539063).", "No lower state came from starting with parallel or opposed spins."]}, "run_times": {"relaxation_and_ground_state": ["The learned potential PET-MAD, first guess at the structure, which DFT may not use (8 atoms): 11 s on 4 vCPUs (AMD EPYC).", "r²SCAN single point, 8 runs (8 atoms): from 11 s (384 k-points, light settings) to 18 s (384 k-points, spin-polarised, light settings) on 4 vCPUs (AMD EPYC), summing to 1.8 min.", "r²SCAN single point, 5 runs: from 7 s (16 atoms, 210 k-points, spin-polarised, light settings) to 19 s (16 atoms, 192 k-points, spin-polarised, light settings) on 16 vCPUs (AMD EPYC), summing to 58 s.", "r²SCAN relaxation, 2 runs (8 atoms): 10 s (420 k-points, 5 steps) and 14 s (1,008 k-points, 4 steps) on 16 vCPUs (AMD EPYC).", "r²SCAN single point with band energies (8 atoms, 540 k-points, bands at 684 k-points): 11 s on 16 vCPUs (AMD EPYC).", "r²SCAN single point with density of states (8 atoms, 250 k-points, 2,000-point k-mesh for the density of states): 10 s on 16 vCPUs (AMD EPYC).", "r²SCAN+SOC single point with density of states (8 atoms, 250 k-points, 2,000-point k-mesh for the density of states): 32 s on 16 vCPUs (AMD EPYC).", "Together these used 44 vCPU-minutes."]}}